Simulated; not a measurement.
{"series": "Rh(acac)3* → Rh(acac)2* + acac* (acac is acetylacetonate, C5H7O2) on Rh(211)", "what_changes": "the layer that covers the face", "about": "These values are gathered from the members' own records, and the series may have further members that aren't given here. A pair of members is compared in the methods that have both. The methods disagree on it if two put it in opposite orders, each by more than any stated margin, and it's otherwise too close to tell if one is within that margin. Signs are counted likewise. A percentage is null where the mean size is within the margin. Agreement between methods doesn't show that they're right.", "quantities": [{"quantity": "the top above the free molecule, in eV", "methods_and_checks": ["Plane-wave PAW DFT. rev-vdW-DF2 made the structures and vibrations, from starts that learned potentials proposed, and r²SCAN+rVV10, optB88-vdW and RPBE are single points on those structures. optB88-vdW is close kin to rev-vdW-DF2, so their agreement shows little. RPBE has no dispersion, so it binds large fragments too weakly, to the slab and to each other. A star marks what is adsorbed. Energies are electronic, with no zero-point energy unless they say so. PET-MAD ran with D3 dispersion. A covered cell keeps its whole layer, and no barrier to getting through that is counted. Against 15 barriers of small molecules on Ru, Rh, Ir and NiAl, derived from measurements (three are those of functionals that match molecular beams, one of them RPBE), the mean absolute error was 0.41 eV (46% of the mean size) in rev-vdW-DF2, 0.50 (55%) in r²SCAN+rVV10, 0.35 (39%) in optB88-vdW and 0.16 (18%) in RPBE. On average rev-vdW-DF2 put the 7 from the gas 0.56 eV (77%) too low, the 5 splittings on the surface 0.29 eV (31%) too low and the 3 recombinations 0.28 eV (22%) too high. In rev-vdW-DF2, 29 differences between them of over 0.2 eV (0.87 on average) were 58% off, and 86% had the right sign. So rev-vdW-DF2 missed our pass mark (0.2 eV and 25%, with differences under 50% off and 85% right in sign). RPBE met it. Trends between faces are barely tested. No measured case had a halogen, a precursor or a large ligand, or was on Mo or a silicide. That check is of clean faces. Among spectators only two values were checked, water's binding among O on Ru and CO's barrier to burning among O on Rh (with 0.44 of a layer, against the measured 0.5), and the mean absolute error was 0.18 eV (20% of the mean size) in rev-vdW-DF2, 0.33 (37%) in r²SCAN+rVV10, 0.18 (21%) in optB88-vdW and 0.27 (30%) in RPBE. These are too few for a pass."], "members": [{"member": "none", "note": "The reactants are still whole on both sides of this saddle, so it only changes how they're bound.", "rev-vdW-DF2": -1.8, "r²SCAN+rVV10": -2.61, "optB88-vdW": -1.9, "RPBE": 2.05}, {"member": "CH3*, 1 in the cell, or 0.6 a nm²", "note": "The reactants are still whole on both sides of this saddle, so it only changes how they're bound. Its own record lists doubts.", "rev-vdW-DF2": -1.9, "r²SCAN+rVV10": -2.6, "optB88-vdW": -2.06, "RPBE": 1.61}, {"member": "acac*, 2 in the cell, or 1.1 a nm² (acac is acetylacetonate, C5H7O2)", "note": "The reactants are still whole on both sides of this saddle, so it only changes how they're bound. Its own record lists doubts.", "rev-vdW-DF2": -1.3, "r²SCAN+rVV10": -1.93, "optB88-vdW": -1.58, "RPBE": 2.72}, {"member": "Si*, 8 in the cell, or 4.5 a nm²", "note": "Its own record lists doubts.", "rev-vdW-DF2": -2.4, "r²SCAN+rVV10": -3.2, "optB88-vdW": -2.48, "RPBE": 1.17}, {"member": "Al*, 10 in the cell, or 5.6 a nm²", "note": "On the lowest proposed path DFT couldn't converge this step's saddle, so the barrier is only an estimate, which may be too high or too low. Its own record lists doubts.", "rev-vdW-DF2": -2.38, "r²SCAN+rVV10": -2.87, "optB88-vdW": -2.59, "RPBE": 1.05}, {"member": "CO*, 10 in the cell, or 5.6 a nm²", "note": "The reactants are still whole on both sides of this saddle, so it only changes how they're bound. Its own record lists doubts.", "rev-vdW-DF2": -0.96, "r²SCAN+rVV10": -1.63, "optB88-vdW": -1.24, "RPBE": 3.33}, {"member": "NH*, 10 in the cell, or 5.6 a nm²", "note": "The reactants are still whole on both sides of this saddle, so it only changes how they're bound. Its own record lists doubts.", "rev-vdW-DF2": 0.0, "r²SCAN+rVV10": -0.51, "optB88-vdW": -0.4, "RPBE": 2.98}, {"member": "O*, 10 in the cell, or 5.6 a nm²", "note": "Its own record lists doubts.", "rev-vdW-DF2": -0.32, "r²SCAN+rVV10": -0.83, "optB88-vdW": -0.78, "RPBE": 2.41}, {"member": "H*, 18 in the cell, or 10.1 a nm²", "note": "The reactants are still whole on both sides of this saddle, so it only changes how they're bound. Its own record lists doubts.", "r²SCAN+rVV10": -1.05, "optB88-vdW": -0.54, "RPBE": 2.71}, {"member": "B*, 20 in the cell, or 11.2 a nm²", "note": "Its own record lists doubts.", "rev-vdW-DF2": -1.31, "r²SCAN+rVV10": -1.83, "optB88-vdW": -1.51, "RPBE": 2.56}]}]}